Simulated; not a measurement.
{"formula": "Sc2ZrNi4Si4", "space_group": "Immm", "property": "relaxed structure and formation energy", "method": {"name": "r²SCAN", "program": "dft", "known_error": "On alloys and other crystals with few anions or none in our tests, it missed measured formation enthalpies by 0.05 eV per atom and volumes by 1.5% on average. Its competing phases and elements may have used any of our builds. Put on one zero, their energies agreed within 0.13 meV per atom in nine of ten, but about one magnetic run in fifty ended in another state."}, "notes": ["A learned potential took the relaxation's first steps, and DFT finished it. No distortion of lower symmetry was looked for, except any that an order of spins or orbitals brings, so the crystal may be unstable against one.", "The hull is built from a list of measured and predicted phases of these elements, in the same method. Most of those were relaxed by a learned potential and then loosely by DFT, which in a few left the potential's cell as it was.", "In our tests the cohesive energies of 22 transition metals missed by 0.4 eV per atom on average, and a compound carries its elements' errors in proportion.", "The states at the Fermi level are averaged over about 0.1 eV.", "A label such as Si1 counts that element's sites, in the structure's order.", "Our list of phases has no other structure of this formula, so none was compared."], "values": {"formation_energy_eV_per_atom": -0.883, "energy_above_hull_meV_per_atom": 0, "cohesive_energy_eV_per_atom": 5.52, "band_gap_eV": 0.0, "states_at_fermi_level_per_eV_per_atom": 0.52, "unenhanced_sommerfeld_coefficient_mJ_per_K2_per_mol_of_atoms": 1.22, "density_g_per_cm3": 5.68, "volume_Å3_per_atom": 14.03, "magnetic_order": "none", "dimensions_of_bonding": 3, "is_polar": false, "nearest_neighbours_Å": {"Ni–Si": 2.34, "Sc–Si": 2.73, "Zr–Si": 2.74}, "neighbours": {"Sc": "6 Si (2 at 2.73 and 4 at 2.78 Å), 6 Ni (2 at 2.78 and 4 at 2.80 Å), 1 Sc at 3.18 Å and 2 Zr at 3.58 Å [2 more Si at 3.41 Å]", "Zr": "6 Si (4 at 2.74 and 2 at 2.75 Å), 8 Ni at 3.20 Å and 4 Sc at 3.58 Å", "Ni": "4 Si (1 at 2.34 and 3 at 2.35 Å), 3 Ni (1 at 2.53 and 2 at 2.73 Å), 3 Sc (1 at 2.78 and 2 at 2.80 Å) and 2 Zr at 3.20 Å", "Si1": "2 Ni at 2.35 Å, 1 Si at 2.48 Å, 2 Zr at 2.74 Å and 4 Sc at 2.78 Å", "Si2": "6 Ni (2 at 2.34 and 4 at 2.35 Å), 2 Sc at 2.73 Å and 1 Zr at 2.75 Å"}, "shortest_distances_of_other_pairs_Å": {"Zr–Zr": 3.82}, "lowest_mixture_of_other_formulas": [{"formula": "Sc3Ni4Si4", "space_group": "Immm", "share_of_atoms": 0.667, "formation_energy_eV_per_atom": -0.863, "structure_is_from": "the Materials Project"}, {"formula": "Zr3Ni4Si4", "space_group": "Immm", "share_of_atoms": 0.333, "formation_energy_eV_per_atom": -0.913, "structure_is_from": "Alexandria"}], "energy_above_that_mixture_meV_per_atom": -3}, "structure": {"cell": {"a": 3.821, "b": 6.41, "c": 12.604}, "sites": [["Sc", "4i", 0, 0, 0.3737], ["Zr", "2b", 0, 0.5, 0.5], ["Ni", "8l", 0, 0.197, 0.1776], ["Si", "4g", 0, 0.3064, 0], ["Si", "4j", 0.5, 0, 0.2185]], "relaxed_in": "r²SCAN", "before_relaxation": {"source": "a calculated one from the Open Quantum Materials Database", "space_group": "Immm", "cell": {"a": 3.841, "b": 6.433, "c": 12.677}, "sites": [["Sc", "4i", 0, 0, 0.3743], ["Zr", "2b", 0, 0.5, 0.5], ["Ni", "8l", 0, 0.197, 0.1768], ["Si", "4g", 0, 0.3069, 0], ["Si", "4j", 0.5, 0, 0.2184]]}}, "notes_on_the_results": {"notes": ["The formation energy is relative to hcp Sc (ferromagnetic in r²SCAN, unlike the real metal; the moments lower that metal by about 40 meV per Sc atom), ω-Zr (lower in r²SCAN than its usual form), ferromagnetic fcc Ni and diamond Si.", "The relaxed crystal is itself among the listed phases, one from OQMD.", "No lower state came from starting with parallel or opposed spins."]}, "run_times": {"relaxation_and_ground_state": ["The learned potential PET-OMat, first guess at the structure, which DFT may not use (11 atoms): 16 s on 4 vCPUs (Intel Xeon).", "r²SCAN single point, 11 runs: from 5 s (11 atoms, 192 k-points, light settings) to 58 s (11 atoms, 192 k-points, spin-polarised, light settings) on 4 vCPUs, summing to 3.6 min.", "r²SCAN relaxation (11 atoms, 240 k-points, 5 steps): 28 s on 4 vCPUs (Intel Xeon Platinum 8375C).", "r²SCAN single point with band energies (11 atoms, 288 k-points, bands at 249 k-points): 22 s on 4 vCPUs (Intel Xeon 6975P-C).", "Together these used 19 vCPU-minutes."]}}